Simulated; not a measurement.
{"formula": "Sc5Zn3", "space_group": "P4/mmm", "property": "orbital make-up of the electronic states", "method": {"name": "r²SCAN, with Löwdin's projections of the states", "program": "our DFT code", "known_error": "In our tests on 61 crystals, our DFT code and VASP agreed within 0.05 eV on a centre and 1 point on a share nine times in ten, but another choice of orbitals often changes a share by 10 to 60% of itself, and typically moves a centre by 0.1 eV, or by 0.3 for an early metal's d and 0.7 for a metal's p."}, "notes": ["Our DFT code projects the states on free atoms' orbitals, made orthogonal by Löwdin's method, and our own script averages over energy, so counts and shares are approximate.", "A shell's centre is the mean energy of the middle 80% of its filled states, over all its element's atoms, and its marks are the means around their 10% and 90% points. Its count includes its share of the bonds, so a formally empty shell has one too.", "In our tests against measurement (in arXiv:1505.05245 and arXiv:2007.11150), r²SCAN put the d states of Zn and Cd 1.6 to 3.2 eV too high.", "Energies are from the Fermi level, and states are counted down to −17 eV. A shell may have gaps between its marks, so its centre is a mean and needn't be a level. Weight in a distant band can pull a mark far out, and the centre too.", "Densities of states are of both spins, and are converged to about 5%, except beside narrow peaks and in dips. Those at the Fermi level are averaged over about 0.1 eV, so beside a steep edge they take in its tail.", "The rest of the states lies in shells that aren't named, such as most elements' outer s, or in no orbital, as between the atoms. Most metals' empty p shells aren't projected on, so their neighbours' counts and shares take in part of that weight.", "The d shell of Sc is wide enough to take in part of the neighbours' states, so its weight in the filled states and at the Fermi level can be too high.", "The remaining notes are on the crystal's structure and ground state.", "r²SCAN can give a metal moments that are too large, or that the real one lacks, and can choose the wrong order."], "values": {"filled_shells": {"Sc 3d": {"electrons_per_atom": 2.0, "centre_eV": -1.19, "lower_mark_eV": -3.8, "upper_mark_eV": -0.2}, "Zn 3d": {"electrons_per_atom": 9.9, "centre_eV": -7.18, "lower_mark_eV": -7.3, "upper_mark_eV": -7.0}}, "states_at_the_fermi_level_per_eV_per_atom": 0.68, "mean_states_per_eV_per_atom_in_ranges_from_the_fermi_level": {"−1.5 to 0 eV": 0.84, "−0.3 to 0 eV": 0.92, "0 to 0.3 eV": 0.78, "0 to 1.5 eV": 0.87}, "shares_at_the_fermi_level_percent": {"Sc 3d": 74, "Zn 3d": 1, "the rest": 25}, "states_at_the_fermi_level_per_eV_per_atom_of_its_element": {"Sc 3d": 0.81, "Zn 3d": 0.014}}, "structure": {"cell": {"a": 3.335, "c": 14.536}, "sites": [["Sc", "1a", 0, 0, 0], ["Sc", "2g", 0, 0, 0.2301], ["Sc", "2h", 0.5, 0.5, 0.3839], ["Zn", "1b", 0, 0, 0.5], ["Zn", "2h", 0.5, 0.5, 0.1163]], "relaxed_in": "r²SCAN", "starting_structure": "a calculated one from the Alexandria database"}, "ground_state": {"method": "r²SCAN", "program": "our DFT code", "energy_above_hull_meV_per_atom": 35, "magnetic_order": "antiferromagnetic"}, "notes_on_the_results": {"notes": ["Within 1.5 eV of the Fermi level the density of states, per eV and atom and averaged over about 0.1 eV, is highest (1.33) at +1.05 eV. Within 1.5 eV of the Fermi level it is lowest (0.59) at +0.45 eV."]}, "run_times": {"this_property": ["Our DFT code, r²SCAN single point with density of states (16 atoms, 363 k-points, 1,200-point k-mesh for the density of states, spin-polarised): 55 s on 16 vCPUs (AMD EPYC)."]}}